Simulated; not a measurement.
{"formula": "PuRhIrGe2", "space_group": "I-4m2", "property": "magnetic ground state among collinear orders", "method": {"name": "r²SCAN", "program": "dft", "known_error": "On compounds of Ce, Yb and the actinides in our tests, it told rightly whether a magnet has a net moment or is an antiferromagnet in 29 of 41, and gave moments to 30 of 43 that have no magnetic order."}, "notes": ["The moments are spins alone, and a site's is that within a sphere whose radius is about 0.4 of its atom's shortest bond.", "The values with spin–orbit coupling rest on a further run, with no atom moved and the spins started along c. All the others leave it out. A small change in an actinide's spin doesn't show that the coupling matters little.", "The polarisation is averaged over about 0.1 eV.", "A partly filled 5f shell has several states in r²SCAN, and a calculation can end in one that is up to 0.1 eV per atom above the lowest, with another gap and another ranking of the magnetic orders. In our tests, r²SCAN's volumes for metals with moments on plutonium ran from 6% too small to 10% too large.", "The moments on plutonium are the spins alone, without the orbital moment, which opposes the spin and is usually as large or larger. The real moments on plutonium, and their order, may be quite different, and in many such metals they vanish. With five 5f electrons plutonium's real moment is about 1 μB at most, and with six it is zero, so a larger spin here doesn't mean a larger real moment.", "DFT can miss strong correlation in the 5f bands of plutonium, so the real states at the Fermi level may be quite different.", "r²SCAN can give a metal moments that are too large, or that the real one lacks, and can choose the wrong order."], "caution": "Some of these results are doubtful; see the notes after them.", "values": {"magnetic_order": "ferromagnetic", "kind_of_order_is_decided_in_this_method": false, "net_moment_μB_per_formula_unit": 5.57, "magnetisation_T": 0.72, "site_moments_μB": {"Pu": 5.1}, "spin_polarisation_at_fermi_level_percent": 30, "with_spin_orbit": {"sizes_of_spin_moments_μB": {"Pu": 4.84}, "net_spin_moment_μB_per_formula_unit": 5.2}, "without_it_on_the_same_k_points": {"sizes_of_spin_moments_μB": {"Pu": 5.1}, "net_spin_moment_μB_per_formula_unit": 5.58}, "list_of_orders_from_another_structure_or_filling": [{"order": "spins opposed in half of the Pu–Pu pairs at 4.14 Å and half at 5.98 Å", "energy_meV_per_magnetic_atom": -43}, {"order": "spins opposed in none of the Pu–Pu pairs at 4.14 Å and all at 5.98 Å", "energy_meV_per_magnetic_atom": -37}, {"order": "spins opposed in all of the Pu–Pu pairs at 4.14 Å and half at 5.98 Å", "energy_meV_per_magnetic_atom": -18.1}, {"order": "parallel spins", "energy_meV_per_magnetic_atom": 0}]}, "structure": {"cell": {"a": 4.135, "c": 10.485}, "sites": [["Pu", "2a", 0, 0, 0], ["Rh", "2c", 0, 0.5, 0.25], ["Ir", "2d", 0, 0.5, 0.75], ["Ge", "4e", 0, 0, 0.376]], "relaxed_in": "r²SCAN", "starting_structure": "a calculated one from the Alexandria database"}, "ground_state": {"method": "r²SCAN", "program": "dft", "energy_above_hull_meV_per_atom": 0}, "notes_on_the_results": {"notes": ["By their coarse meshes of k-points, the list's energies can be several meV off.", "The magnetic order is undecided, since an order that lay near or below parallel spins in rougher runs has no final run on this structure. The values are for the lowest that has one.", "This is the lowest state found from four collinear starts. The list's distances and energies, per Pu, are from rougher runs with fewer k-points, on the structure to which parallel spins first relaxed. With the two compared states relaxed and with the full k-points, the best other state lies 32 meV per Pu higher.", "Parallel spins gain 78 meV per Pu by a distortion that changes the crystal's symmetry, to which an opposed order led. Much of that gain may come from another filling of the f orbitals, and not from the atoms' moves.", "Another order, which lay 37 meV per Pu below parallel spins in the rougher runs, has no final run on this state's structure. So their lead may be smaller.", "The list is from before parallel spins gained 78 meV per Pu, so its differences hold much of that gain, and aren't couplings of the spins.", "Spin–orbit coupling takes the ground state's density of states at the Fermi level from 0.52 to 0.86 per eV per atom. So large a change may come from a sharp peak, and is then unreliable."]}}